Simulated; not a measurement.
{"formula": "Ca2Ge", "space_group": "Pnma", "property": "relaxed structure and ground state", "method": {"name": "PBEsol", "program": "dft", "in_general": "The crystal is relaxed with density functional theory in a plane-wave PAW code, using PBEsol, a GGA functional, with spin. DFT starts from a learned potential's guess (PET-MAD or PET-OMat) where that lies near the starting structure, and from the starting structure too where the guess goes far. A few collinear magnetic orders are tried wherever a moment survives, and the relaxation keeps the starting symmetry unless such an order lowers it. All this is at 0 K, for perfectly ordered crystals, without zero-point energy, spin–orbit coupling, a Hubbard U or long-range dispersion forces.", "caveats": ["This is the usual orthorhombic Ca₂Ge. A hexagonal structure has also been reported, whose bonds are implausible."]}, "structure": {"cell": {"a": 7.522, "b": 4.802, "c": 8.96}, "sites": [["Ca", "4c", 0.0191, 0.25, 0.1799], ["Ca", "4c", 0.156, 0.25, 0.5749], ["Ge", "4c", 0.2523, 0.25, 0.8959]], "relaxed_in": "PBEsol", "starting_structure": "a calculated one from the Materials Project", "before_relaxation": {"space_group": "Pnma", "cell": {"a": 7.649, "b": 4.851, "c": 9.014}, "sites": [["Ca", "4c", 0.0182, 0.25, 0.1783], ["Ca", "4c", 0.1544, 0.25, 0.5762], ["Ge", "4c", 0.2535, 0.25, 0.8978]]}}, "values": {"volume_Å3_per_atom": 26.97, "density_g_per_cm3": 3.14, "formation_energy_eV_per_atom": -0.649, "band_gap_eV": 0.22, "least_direct_gap_eV": 0.22, "magnetic_order": "none"}, "notes_on_the_results": {"notes": ["Relaxed Ca₂Ge: space group Pnma, 12 atoms in the primitive cell, 26.97 Å³ per atom, 3.14 g/cm³", "Neighbours: Ca1 has 5 Ge (1 at 3.09, 2 at 3.22 and 2 at 3.53 Å) and 10 Ca at 3.51 to 4.03 Å. Ca2 has 4 Ge (3 at 2.97 and 1 at 3.05 Å) and 8 Ca at 3.51 to 3.69 Å. Ge has 9 Ca at 2.97 to 3.53 Å.", "Formation energy: −0.649 eV per atom, from fcc Ca (space group Fm-3m) and Ge (space group Fd-3m).", "Magnetism: no moments survive from a start with parallel spins.", "Band gap (PBEsol): 0.22 eV, direct, at Γ."]}, "run_times": {"this_calculation": ["PBEsol single point, 4 runs (12 atoms): from 7 s (54 k-points, light settings) to 15 s (45 k-points, spin-polarised) on 4 vCPUs (Intel Xeon), summing to 46 s.", "PBEsol relaxation (12 atoms, 60 k-points, 5 steps): 17 s on 4 vCPUs (Intel Xeon).", "PBEsol single point with band energies (12 atoms, 72 k-points, bands at 105 k-points): 6 s on 16 vCPUs (AMD EPYC).", "PBEsol single point with band energies (12 atoms, 72 k-points, bands at 4 k-points): 12 s on 4 vCPUs (Intel Xeon).", "Together these used 6.6 vCPU-minutes."]}}